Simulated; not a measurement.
{"formula": "Zr4FeAg", "space_group": "P4/mcc", "property": "orbital make-up of the electronic states", "method": {"name": "r²SCAN, with Löwdin's projections of the states", "program": "our DFT code", "known_error": "In our tests on 61 crystals, our DFT code and VASP agreed within 0.05 eV on a centre and 1 point on a share nine times in ten, but another choice of orbitals often changes a share by 10 to 60% of itself, and typically moves a centre by 0.1 eV, or by 0.3 for an early metal's d and 0.7 for a metal's p."}, "notes": ["Our DFT code projects the states on free atoms' orbitals, made orthogonal by Löwdin's method, and our own script averages over energy, so counts and shares are approximate.", "A shell's centre is the mean energy of the middle 80% of its filled states, over all its element's atoms, and its marks are the means around their 10% and 90% points. Its count includes its share of the bonds, so a formally empty shell has one too.", "Energies are from the Fermi level, and states are counted down to −12 eV, or −17 for Zr 4d. A shell may have gaps between its marks, so its centre is a mean and needn't be a level. Weight in a distant band can pull a mark far out, and the centre too.", "Densities of states are of both spins, and are converged to about 5%, except beside narrow peaks and in dips. Those at the Fermi level are averaged over about 0.1 eV, so beside a steep edge they take in its tail.", "The rest of the states lies in shells that aren't named, such as most elements' outer s, or in no orbital, as between the atoms. Most metals' empty p shells aren't projected on, so their neighbours' counts and shares take in part of that weight.", "The remaining notes are on the crystal's structure and ground state.", "r²SCAN puts the magnetic metals Cr, Fe and Co too low in energy beside many of their compounds, so one that has been made can seem unstable, most of all where that element is among its competing phases.", "r²SCAN can give a metal moments that are too large, or that the real one lacks, and can choose the wrong order."], "structure": {"cell": {"a": 6.553, "c": 5.65}, "sites": [["Zr", "8m", 0.147, 0.3138, 0], ["Fe", "2a", 0, 0, 0.25], ["Ag", "2c", 0.5, 0.5, 0.25]], "relaxed_in": "r²SCAN", "starting_structure": "a guess, made by putting other elements into a known structure and scaling its cell"}, "values": {"filled_shells": {"Zr 4d": {"electrons_per_atom": 3.1, "centre_eV": -1.47, "lower_mark_eV": -3.6, "upper_mark_eV": -0.3}, "Fe 3d": {"electrons_per_atom": 6.9, "centre_eV": -1.93, "lower_mark_eV": -2.9, "upper_mark_eV": -0.7}, "Ag 4d": {"electrons_per_atom": 9.7, "centre_eV": -5.63, "lower_mark_eV": -6.3, "upper_mark_eV": -4.8}}, "states_at_the_fermi_level_per_eV_per_atom": 0.77, "mean_states_per_eV_per_atom_in_ranges_from_the_fermi_level": {"−1.5 to 0 eV": 1.2, "−0.3 to 0 eV": 0.91, "0 to 0.3 eV": 0.97, "0 to 1.5 eV": 1.08}, "shares_at_the_fermi_level_percent": {"Zr 4d": 70, "Fe 3d": 10, "Ag 4d": 1, "the rest": 19}, "states_at_the_fermi_level_per_eV_per_atom_of_its_element": {"Zr 4d": 0.81, "Fe 3d": 0.47, "Ag 4d": 0.051}}, "ground_state": {"method": "r²SCAN", "program": "our DFT code", "energy_above_hull_meV_per_atom": 94, "magnetic_order": "antiferromagnetic"}, "notes_on_the_results": {"notes": ["Within 1.5 eV of the Fermi level the density of states, per eV and atom and averaged over about 0.1 eV, is highest (1.62) at −0.50 eV. Within 1.5 eV of the Fermi level it is lowest (0.71) at the upper end of that range."]}, "run_times": {"this_property": ["Our DFT code, r²SCAN single point with density of states (24 atoms, 112 k-points, 588-point k-mesh for the density of states, spin-polarised): 2.3 min on 16 vCPUs (AMD EPYC)."]}}